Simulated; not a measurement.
{"formula": "ZnTiN2", "space_group": "I-42d", "property": "Seebeck coefficient against doping and temperature", "of": {"carriers": "holes"}, "method": {"name": "Boltzmann equation at a constant relaxation time, on r²SCAN's bands with spin–orbit coupling", "program": "The DFT code and BoltzTraP2 26.3.1"}, "notes": ["BoltzTraP2 interpolated the bands from 144 k-points that symmetry leaves distinct, and misses further points near the edges by about 1 meV.", "Each mass is that of one parabolic band with as many holes and the same conductivity or Seebeck coefficient.", "The values without an axis are for grains of all orientations side by side.", "While one sign of carrier conducts, the coefficient depends on how the relaxation time changes with energy, and not on its length. The second set of values has scattering in proportion to the density of states, which in doped crystals missed measurements by more, nearly always falling short, and sometimes had the wrong sign.", "Doping only moves the Fermi level in the static crystal's bands, which is crude at 10²¹ per cm³. Phonon drag and polarons are left out, and whether the crystal can be so doped or so heated isn't calculated.", "The remaining notes are on the crystal's structure and ground state.", "The gap in r²SCAN is typically 20 to 30% too narrow, by our tests."], "caution": "Some of these results are doubtful; see the notes after them.", "values": {"net_doping_per_cm3": [1e+18, 1e+19, 1e+20, 1e+21], "seebeck_coefficient_microvolt_per_K": {"300 K": [620, 422, 233, 97], "600 K": [737, 539, 344, 169], "900 K": [800, 602, 405, 216]}, "seebeck_coefficient_with_scattering_by_density_of_states_microvolt_per_K": {"300 K": [540, 344, 162, 16], "600 K": [646, 448, 253, 78], "900 K": [713, 515, 318, 132]}, "seebeck_coefficient_by_axis_microvolt_per_K": {"a": {"300 K": [619, 422, 232, 96], "600 K": [737, 539, 344, 170], "900 K": [803, 605, 408, 220]}, "c": {"300 K": [621, 424, 235, 100], "600 K": [736, 538, 342, 165], "900 K": [793, 595, 398, 207]}}, "conductivity_over_relaxation_time_1e18_per_ohm_m_s": {"300 K": [0.026, 0.26, 2.5, 20], "600 K": [0.019, 0.18, 1.8, 15], "900 K": [0.013, 0.13, 1.3, 12]}, "conductivity_over_relaxation_time_by_axis_1e18_per_ohm_m_s": {"a": {"300 K": [0.028, 0.28, 2.7, 22], "600 K": [0.02, 0.2, 2.0, 17], "900 K": [0.015, 0.15, 1.5, 13]}, "c": {"300 K": [0.02, 0.2, 2.0, 16], "600 K": [0.015, 0.15, 1.5, 12], "900 K": [0.011, 0.11, 1.0, 9.3]}}, "fermi_level_below_the_valence_band_top_eV": {"300 K": [-0.12, -0.06, 0.01, 0.11], "600 K": [-0.31, -0.19, -0.07, 0.07], "900 K": [-0.54, -0.36, -0.18, 0.02]}, "conductivity_mass_in_electron_masses": {"300 K": [1.1, 1.1, 1.1, 1.4], "600 K": [1.5, 1.5, 1.6, 1.8], "900 K": [2.1, 2.1, 2.1, 2.4]}, "seebeck_mass_in_electron_masses": {"300 K": [2.7, 2.7, 2.7, 3.5], "600 K": [3.3, 3.3, 3.3, 3.6], "900 K": [3.6, 3.6, 3.6, 3.7]}, "highest_power_factor_over_relaxation_time_1e10_W_per_m_K2_s": {"300 K": 19, "600 K": 44, "900 K": 56}, "doping_at_that_power_factor_per_cm3": {"300 K": 1e+21, "600 K": 1e+21, "900 K": 1e+21}, "seebeck_coefficient_at_that_power_factor_microvolt_per_K": {"300 K": 97, "600 K": 169, "900 K": 216}, "with_a_coefficient_of_at_least_100_microvolt_per_K": {"highest_power_factor_over_relaxation_time_1e10_W_per_m_K2_s": {"300 K": 19}, "doping_at_that_power_factor_per_cm3": {"300 K": 9e+20}, "seebeck_coefficient_at_that_power_factor_microvolt_per_K": {"300 K": 101}}, "gap_of_these_bands_eV": 1.98}, "structure": {"cell": {"a": 4.576, "c": 9.133}, "sites": [["Zn", "4a", 0, 0, 0], ["Ti", "4b", 0, 0, 0.5], ["N", "8d", 0.2726, 0.25, 0.125]], "relaxed_in": "r²SCAN", "starting_structure": "a calculated one from the Alexandria database"}, "ground_state": {"method": "r²SCAN", "program": "dft", "energy_above_hull_meV_per_atom": 11, "magnetic_order": "none"}, "notes_on_the_results": {"notes": ["The bands have a gap of 1.98 eV, against a gap of 1.99 eV without spin–orbit coupling.", "Within 0.3 eV of their top, the valence bands have maxima at a point near k = (0.35, 0.34, 0.01) (4 valleys), at a point near k = (0.45, 0, 0.01) (4 valleys, 0.13 eV lower) and at the zone-boundary point k = (0.5, 0.5, 0.5) (2 valleys, in one spin–orbit branch, 0.26 eV lower). Here k is in the reciprocal axes of the conventional cell. Valleys with a barrier of under 15 meV between them count as one. Where the coupling parts the spins, a valley that is named for a point may lie beside it.", "The highest power factor is sought among the dopings of 10¹⁷ to 10²¹ per cm³ that give the coefficient the carriers' own sign, and leave the Fermi level within 0.5 eV of the gap. At 300, 600 and 900 K it is still rising at one of those limits. At 300 K its coefficient is under 100 μV/K in size, so the carriers' own conduction of heat would leave a poor thermoelectric.", "The remaining notes are on the crystal's structure and ground state.", "The crystal lies 11 meV per atom above another structure of this formula, one from the Materials Project in space group Pna2_1."], "on_the_method": {"known_error": "In our only tests with gaps over 1 eV in r²SCAN, on three oxides and TiCoSb, whose gaps reach 2.2 eV, it fell short of all 14 measured coefficients, typically by a third."}}, "run_times": {"this_property": ["r²SCAN+SOC single point with band energies, 2 runs (8 atoms, 5×5×5 k-mesh): 9 s (bands at 48 k-points) and 14 s (bands at 126 k-points) on 16 vCPUs (AMD EPYC).", "r²SCAN+SOC single point with band energies (8 atoms, 5×5×5 k-mesh, bands at 10 k-points): 11 s on 4 vCPUs (AMD EPYC).", "BoltzTraP2, band interpolation and Boltzmann transport (8 atoms, 14 bands, 144 irreducible k-points): 10 s on 4 vCPUs (AMD EPYC).", "BoltzTraP2, band interpolation and search for valleys (8 atoms, 14 bands, 144 irreducible k-points): 4 s on 4 vCPUs (AMD EPYC).", "Together these used 7.8 vCPU-minutes."]}}